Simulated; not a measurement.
{"formula": "La2Mg4IrCu", "space_group": "Amm2", "property": "orbital make-up of the electronic states", "method": {"name": "r²SCAN, with Löwdin's projections of the states", "program": "our DFT code", "known_error": "In our tests on 61 crystals, our DFT code and VASP agreed within 0.05 eV on a centre and 1 point on a share nine times in ten, but another choice of orbitals often changes a share by 10 to 60% of itself, and typically moves a centre by 0.1 eV, or by 0.3 for an early metal's d and 0.7 for a metal's p."}, "notes": ["Our DFT code projects the states on free atoms' orbitals, made orthogonal by Löwdin's method, and our own script averages over energy, so counts and shares are approximate.", "A shell's centre is the mean energy of the middle 80% of its filled states, over all its element's atoms, and its marks are the means around their 10% and 90% points. Its count includes its share of the bonds, so a formally empty shell has one too.", "Energies are from the Fermi level, and states are counted down to −12 eV, or −17 for La 5d. A shell may have gaps between its marks, so its centre is a mean and needn't be a level. Weight in a distant band can pull a mark far out, and the centre too.", "Densities of states are of both spins, and are converged to about 5%, except beside narrow peaks and in dips. Those at the Fermi level are averaged over about 0.1 eV, so beside a steep edge they take in its tail.", "The d shell of La is wide enough to take in part of the neighbours' states, so its weight in the filled states and at the Fermi level can be too high.", "The f shell of La is empty in the free atom, so its count is mixed in from other states, and its weight in the filled states and at the Fermi level depends much on the projection.", "These states are calculated without spin–orbit coupling, which would split Ir 5d."], "caution": "Some of these results are doubtful; see the notes after them.", "structure": {"cell": {"a": 8.324, "b": 4.307, "c": 10.298}, "sites": [["La", "2a", 0, 0, 0], ["La", "2b", 0.5, 0, 0.1191], ["Mg", "4c", 0.1925, 0, 0.7175], ["Mg", "4c", 0.3017, 0, 0.4055], ["Ir", "2a", 0, 0, 0.2823], ["Cu", "2b", 0.5, 0, 0.8319]], "relaxed_in": "r²SCAN", "starting_structure": "a calculated one from the Open Quantum Materials Database"}, "values": {"filled_shells": {"La 5d": {"electrons_per_atom": 2.8, "centre_eV": -1.88, "lower_mark_eV": -3.9, "upper_mark_eV": -0.3}, "La 4f": {"electrons_per_atom": 0.2, "centre_eV": -1.4, "lower_mark_eV": -3.1, "upper_mark_eV": -0.2}, "Ir 5d": {"electrons_per_atom": 8.5, "centre_eV": -2.34, "lower_mark_eV": -3.2, "upper_mark_eV": -1.3}, "Cu 3d": {"electrons_per_atom": 9.8, "centre_eV": -3.27, "lower_mark_eV": -3.5, "upper_mark_eV": -2.9}}, "states_at_the_fermi_level_per_eV_per_atom": 0.49, "mean_states_per_eV_per_atom_in_ranges_from_the_fermi_level": {"−1.5 to 0 eV": 0.52, "−0.3 to 0 eV": 0.6, "0 to 0.3 eV": 0.48, "0 to 1.5 eV": 0.65}, "shares_at_the_fermi_level_percent": {"La 5d": 46, "Ir 5d": 8, "La 4f": 5, "Cu 3d": 1, "the rest": 40}, "states_at_the_fermi_level_per_eV_per_atom_of_its_element": {"La 5d": 0.91, "La 4f": 0.098, "Ir 5d": 0.3, "Cu 3d": 0.047}}, "ground_state": {"method": "r²SCAN", "program": "our DFT code", "energy_above_hull_meV_per_atom": 0, "magnetic_order": "none"}, "notes_on_the_results": {"notes": ["Within 1.5 eV of the Fermi level the density of states, per eV and atom and averaged over about 0.1 eV, is highest (0.97) at +1.45 eV. Within 1.5 eV of the Fermi level it is lowest (0.27) at the lower end of that range.", "The rest of the states lies in shells that aren't named, such as most elements' outer s, or in no orbital, as between the atoms. At the Fermi level it is so large that the named shells are a poor description. Most metals' empty p shells aren't projected on, so their neighbours' counts and shares take in part of that weight."]}, "run_times": {"this_property": ["Our DFT code, r²SCAN single point with density of states (8 atoms, 405 k-points, 2,312-point k-mesh for the density of states): 60 s on 16 vCPUs (Intel Xeon)."]}}